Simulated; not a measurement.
{"formula": "Ag2Zn3F8", "space_group": "C2/m", "property": "point defect", "of": {"defect": "S on F's site", "site": ["F", "4i", 0.0974, 0, 0.6749]}, "method": {"name": "HSE06 supercell at one k-point, with the atoms held where r²SCAN left them after a search in PBEsol, and corrected for its size", "program": "VASP 6.6.1, with our DFT code for the band gap and the permittivities, and pydefect 0.10.1 for the correction", "known_error": "Only two deep acceptors' levels were checked, which were 0.06 and 0.13 eV deeper than measured; it binds localised holes less deeply than our study in r²SCAN, by up to 2 eV in the widest gaps."}, "notes": ["Only the nearest neighbours are listed, so longer bonds may be left out.", "The remaining notes are on the crystal's structure and ground state.", "r²SCAN puts Cu's and Ag's filled d levels too high, so such a compound's gap is typically 1 to 2 eV too narrow, and can close."], "caution": "Some of these results are doubtful; see the notes after them.", "values": {"host_band_gap_eV": 3.6, "stable_charges": [0, -1], "further_charges_may_be_stable": true, "transition_levels": [{"charges": "0/-1", "above_valence_band_eV": 1.48, "below_conduction_band_eV": 2.11}]}, "structure": {"cell": {"a": 10.942, "b": 6.244, "c": 5.277, "beta": 92.03}, "sites": [["Ag", "4i", 0.2786, 0, 0.9839], ["Zn", "2a", 0, 0, 0], ["Zn", "4h", 0, 0.2585, 0.5], ["F", "4i", 0.0974, 0, 0.6749], ["F", "4i", 0.3969, 0, 0.3633], ["F", "8j", 0.0988, 0.223, 0.1886]], "relaxed_in": "r²SCAN", "starting_structure": "a calculated one from the Alexandria database"}, "ground_state": {"method": "r²SCAN", "program": "our DFT code", "energy_above_hull_meV_per_atom": 57, "magnetic_order": "none"}, "notes_on_the_results": {"notes": ["Charges from +1 to −1 were calculated, in a supercell of 78 atoms whose images lie 10.6 Å apart. There, at one mean-value k-point, away from Γ, VASP relaxed eleven defect structures with PBEsol, and then, with r²SCAN, the best at each charge that the defect held. A relaxation stops, often at its first step in the second functional, once it is predicted to gain under 4 meV more in the first or 8 meV in the second, and that gain is counted. One that runs out of steps may have up to 50 meV left. The size correction (after Kumagai and Oba) uses a static permittivity of 6.9 to 8.3 by axis. Of three sites it is on the one that is lowest at a charge of −1, by 0.07 and 0.12 eV in PBEsol. Its other charges were started only there, and on another site its levels may differ.", "VASP then ran HSE06 on three of the defect's structures and on the perfect cell, with the atoms held. Those are the states that were stable in r²SCAN or might become so, and the hybrid hasn't tested any other charge. The valence-band top is the perfect cell's highest level, moved by r²SCAN's step from its k-point to the true top, and the gap of 3.6 eV is HSE06's by our DFT code.", "As the Fermi level rises through the gap, the defect's charge goes from 0 to −1. (0/−1) lies 1.48 eV above the valence-band top and 2.11 eV below the conduction-band bottom. No positive state was found to be stable in the gap (but no starting structure put a second hole into the first one's distortion).", "Counting from the valence-band top, the study from r²SCAN's energies, in the same gap, has (0/−1) at 2.05 eV. That study's energy at a charge of 0 isn't plain r²SCAN's, whose self-interaction tends to spread a carrier. The trapped hole's energy is taken from its orbital, as calculated in the same structure without that carrier.", "At a charge of −1, it has 3 Zn at 2.33 Å and 1 Ag at 2.36 Å, where F had 3 Zn at 2.05 to 2.13 Å and 1 Ag at 2.52 Å, and lies 0.5 Å off the site. At a charge of 0, with one unpaired electron and 69% of the atoms' spin on one Ag and one S, it has 1 Ag at 2.32 Å and 3 Zn at 2.35 to 2.40 Å, where F had 3 Zn at 2.05 to 2.13 Å and 1 Ag at 2.52 Å, and lies 0.5 Å off the site.", "With self-interaction taken out, the study in r²SCAN traps a hole 2.05 eV from the valence-band top, at a charge of 0. Methods can differ by half an eV or more on such a carrier, even on one structure.", "At a charge of +1, r²SCAN's own state would be stable. It is left out, since this method can't put a further hole's energy on the same footing as the trapped first one's, so the defect may well turn positive.", "HSE06 often makes so wide a gap too narrow, by a few tenths of an eV or, in the widest, by over 2 eV, so levels may lie further from one edge or both than is given, and one just inside the true gap may be missed."]}, "run_times": {"this_property": ["Our DFT code, r²SCAN single point (13 atoms, 50 k-points): 7 s on 4 vCPUs (Intel Xeon).", "Our DFT code, HSE06 single point (13 atoms, 50 k-points): 31 s on 16 vCPUs (AMD EPYC).", "Our DFT code, r²SCAN single point with band energies (13 atoms, 135 k-points, bands at 4 k-points): 11 s on 4 vCPUs (Intel Xeon).", "Our DFT code, r²SCAN DFPT Γ-point phonons, permittivity and Born charges with their ground state (13 atoms, 90 k-points, further k-points of its own for the field's response): 63 s on 16 vCPUs (Intel Xeon).", "pydefect, finite-size charge corrections, 18 runs: 2 to 3 s each on 4 vCPUs, summing to 42 s.", "Its runs, timed or not, include those on the perfect crystal, and the semilocal search for the defect's structures."]}}